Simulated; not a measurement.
{"formula": "ZrPd14Ag", "space_group": "P4/mmm", "property": "optical response and colour of a metal", "method": {"name": "r²SCAN", "program": "dft", "known_error": "In our tests on 21 metals, its reflectance near 633 nm missed the measured one by 4 percentage points in the median, but by 19 to 28 in copper, TiN and AuAl₂, and in an earlier test by 38 in VN."}, "notes": ["The spectrum is that of independent particles, without local fields or spin–orbit coupling. The free electrons' damping isn't calculated, but taken as 0.1 eV. The transitions between bands are smeared by 0.1 eV, and their lifetimes, which would smooth peaks and dips, are left out.", "A reflectance is a flat surface's at normal incidence, and the colour is that of its mirror reflection in daylight. They and ε are means over polarisations. The film is free-standing and has that mean ε, and the sunlight is AM1.5G. The sphere is far smaller than the wavelength, and a value for a range is a mean over photon energy.", "The lowest plasmon is taken as the first energy at which ε₁ rises through zero with an ε₂ under 2, or under 5 if that zero is sharp. The strongest peak of energy loss can lie far higher. Over 8 eV ε₁ often grazes zero, so the plasmon can be many eV wide, and another zero could have counted. Its energy hasn't been tested against measurement."], "values": {"unscreened_plasma_energy_of_free_electrons_eV": 4.48, "least_unscreened_plasma_energy_over_polarisations_eV": 3.85, "polarisation_of_plasmon_and_onset": "across c", "lowest_plasmon_eV": 8.15, "interband_onset_eV": null, "reflectance_percent": {"450 nm": 60, "550 nm": 62, "633 nm": 67, "650 nm": 68}, "permittivity_at_633_nm": {"ε1": -12, "ε2": 20}, "interband_ε2": {"0.5 eV": 98, "0.75 eV": 67, "1 eV": 50, "1.25 eV": 39, "1.5 eV": 32, "2 eV": 19, "3 eV": 13, "5 eV": 5.7}, "plasmonic_quality_−ε1/ε2_at_633_nm": 0.6, "colour_CIELAB": {"L*": 83, "a*": 3, "b*": 3, "C*": 4}, "sunlight_absorbed_by_an_opaque_piece_percent": 31, "daylight_through_a_10_nm_film_percent": 23, "width_of_hyperbolic_range_eV": 0.0, "absorption_of_a_small_sphere_in_water_um2_per_um3": {"400 to 700 nm": 15, "700 to 1350 nm": 3.5}, "mean_interband_ε2_from_800_to_2500_nm": 53}, "structure": {"cell": {"a": 5.59, "c": 7.855}, "sites": [["Zr", "1a", 0, 0, 0], ["Pd", "1b", 0, 0, 0.5], ["Pd", "1d", 0.5, 0.5, 0.5], ["Pd", "2e", 0, 0.5, 0.5], ["Pd", "2f", 0, 0.5, 0], ["Pd", "8r", 0.248, 0.248, 0.2506], ["Ag", "1c", 0.5, 0.5, 0]], "relaxed_in": "r²SCAN", "starting_structure": "a calculated one from the Alexandria database"}, "ground_state": {"method": "r²SCAN", "program": "dft", "energy_above_hull_meV_per_atom": 20, "magnetic_order": "none"}, "notes_on_the_results": {"notes": ["The free electrons' plasma energy is 4.48 eV (4.8 across c and 3.9 along c). The plasmon is given for light polarised across c, where the crystal conducts best. With the transitions between bands, the lowest plasmon lies at 8.15 eV, where that polarisation's ε₁ rises through zero and ε₂, with the free electrons' part, is 1.7.", "For light polarised across c, the ε₂ of the transitions between bands is already over 1 at 0.3 eV, the lowest energy that is looked at, so no onset is given. A clear window, in which it stays under 1 just above the plasmon, is looked for only where the plasmon lies under 5 eV.", "The absorption of a small sphere of it in water has no strong, clear peak between 0.5 and 5 eV, but rises to 93 μm² per μm³ by 5 eV. The sphere's plasmon needs ε₁ near −3.5 and a small ε₂."]}, "run_times": {"this_property": ["r²SCAN single point with independent-particle optics (16 atoms, 256 k-points, 293 bands, k·p interpolation between the k-points): 7.2 min on 4 vCPUs (Intel Xeon)."]}}